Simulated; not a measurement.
{"formula": "Sr2AlGe3", "space_group": "Pnma", "property": "Bader charges", "method": {"name": "r²SCAN, with Bader's analysis of the density", "program": "our DFT code", "known_error": "In our tests on over 100 crystals, our DFT code's and VASP's mean charges of an element differed by 0.01 e in the median, and by about 0.3 e at most, in perchlorates, where our DFT code's match a calculation with all the electrons."}, "notes": ["Sites are numbered by element in the order of the structure's list, and are given only where an element's atoms differ by 0.05 e or more.", "A Bader charge is not an oxidation state: in a salt it's usually smaller, and in an alloy it also counts how the atoms share the space.", "Our own script averages the atoms' charges, and gives any maximum of the density on a bond between two like atoms of a non-metal or metalloid to those atoms.", "Electrons between the atoms, as in an electride, count as an atom's unless the density has a maximum there."], "values": {"mean_charges_e": {"Sr": 1.38, "Al": 1.46, "Ge": -1.4}, "charges_of_unlike_sites_e": {"Ge1": -1.14, "Ge2": -2.19, "Ge3": -0.89}, "mean_basin_volumes_Å3": {"Sr": 20.0, "Al": 12.0, "Ge": 34.0}}, "structure": {"cell": {"a": 7.22, "b": 4.427, "c": 19.268}, "sites": [["Sr", "4c", 0.1637, 0.25, 0.0784], ["Sr", "4c", 0.2158, 0.25, 0.3038], ["Al", "4c", 0.4654, 0.25, 0.9382], ["Ge", "4c", 0.1111, 0.25, 0.6889], ["Ge", "4c", 0.2145, 0.25, 0.4657], ["Ge", "4c", 0.4554, 0.25, 0.6947]], "relaxed_in": "r²SCAN", "starting_structure": "a calculated one from the Alexandria database"}, "ground_state": {"method": "r²SCAN", "program": "our DFT code", "energy_above_hull_meV_per_atom": 6, "magnetic_order": "none"}, "run_times": {"this_property": ["Our DFT code, r²SCAN single point with Bader charges (24 atoms, 144 k-points): 59 s on 16 vCPUs (Intel Xeon)."]}}